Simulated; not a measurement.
{"formula": "LaNi3In6", "space_group": "Pmmn", "property": "optical response and colour of a metal", "method": {"name": "r²SCAN", "program": "dft", "known_error": "In our tests on 21 metals, its reflectance near 633 nm missed the measured one by 4 percentage points in the median, but by 19 to 28 in copper, TiN and AuAl₂, and in an earlier test by 38 in VN."}, "notes": ["The spectrum is that of independent particles, without local fields or spin–orbit coupling. The free electrons' damping isn't calculated, but taken as 0.1 eV. The transitions between bands are smeared by 0.1 eV, and their lifetimes, which would smooth peaks and dips, are left out.", "A reflectance is a flat surface's at normal incidence, and the colour is that of its mirror reflection in daylight. They and ε are means over polarisations. The film is free-standing and has that mean ε, and the sunlight is AM1.5G. The sphere is far smaller than the wavelength, and a value for a range is a mean over photon energy. The dip is the lowest clear local minimum from 390 to 750 nm, and its place is only rough.", "r²SCAN misplaces the f levels of La, so the transitions from or to them are unreliable.", "The lowest plasmon is taken as the first energy at which ε₁ rises through zero with an ε₂ under 2, or under 5 if that zero is sharp. The strongest peak of energy loss can lie far higher. Over 8 eV ε₁ often grazes zero, so the plasmon can be many eV wide, and another zero could have counted. Its energy hasn't been tested against measurement."], "structure": {"origin_choice": 2, "cell": {"a": 4.383, "b": 7.573, "c": 12.131}, "sites": [["La", "2a", 0.25, 0.25, 0.1784], ["Ni", "2b", 0.25, 0.75, 0.0362], ["Ni", "4e", 0.25, 0.5758, 0.4341], ["In", "2a", 0.25, 0.25, 0.489], ["In", "2b", 0.25, 0.75, 0.25], ["In", "4e", 0.25, 0.0521, 0.9173], ["In", "4e", 0.25, 0.5439, 0.6592]], "relaxed_in": "r²SCAN", "starting_structure": "a calculated one from the Materials Project"}, "values": {"unscreened_plasma_energy_of_free_electrons_eV": 3.7, "least_unscreened_plasma_energy_over_polarisations_eV": 2.64, "polarisation_of_plasmon_and_onset": "along a", "lowest_plasmon_eV": 12.38, "interband_onset_eV": null, "reflectance_percent": {"450 nm": 52, "550 nm": 53, "633 nm": 54, "650 nm": 55}, "permittivity_at_633_nm": {"ε1": -0.17, "ε2": 20}, "dip_in_reflectance": {"wavelength_nm": 480, "reflectance_percent": 51}, "interband_ε2": {"0.5 eV": 66, "0.75 eV": 35, "1 eV": 28, "1.25 eV": 29, "1.5 eV": 26, "2 eV": 20, "3 eV": 18, "5 eV": 8.0}, "plasmonic_quality_−ε1/ε2_at_633_nm": 0.01, "colour_CIELAB": {"L*": 78, "a*": 1, "b*": 1, "C*": 1}, "sunlight_absorbed_by_an_opaque_piece_percent": 41, "daylight_through_a_10_nm_film_percent": 23, "width_of_hyperbolic_range_eV": 0.0, "absorption_of_a_small_sphere_in_water_um2_per_um3": {"400 to 700 nm": 13, "700 to 1350 nm": 5.4}, "mean_interband_ε2_from_800_to_2500_nm": 33}, "ground_state": {"method": "r²SCAN", "program": "dft", "energy_above_hull_meV_per_atom": 13, "magnetic_order": "none"}, "notes_on_the_results": {"notes": ["The free electrons' plasma energy is 3.70 eV (4.6 along a, 3.6 along b and 2.6 along c). The plasmon is given for light polarised along a, where the crystal conducts best. That polarisation's ε₁ first rises through zero at 1.80 eV, but with an ε₂ of 18 that is too damped to count as a plasmon. The lowest zero that is sharp, or has little loss, is the plasmon at 12.38 eV.", "For light polarised along a, the ε₂ of the transitions between bands is already over 1 at 0.3 eV, the lowest energy that is looked at, so no onset is given. A clear window, in which it stays under 1 just above the plasmon, is looked for only where the plasmon lies under 5 eV.", "At 633 nm, by axis, ε is 1.4 + 18i along a, 2.2 + 21i along b and −4.1 + 21i along c. Depending on the polarisation, it reflects 50% along a, 53% along b and 58% along c, a contrast of 8 points.", "The absorption of a small sphere of it in water has no strong, clear peak between 0.5 and 5 eV, but rises to 65 μm² per μm³ by 5 eV. The sphere's plasmon needs ε₁ near −3.5 and a small ε₂.", "From 0.91 eV to 2.46 eV, ε₁ is negative for one polarisation and positive for another, and that is the widest of several such stretches. But to count as hyperbolic it has to be larger in size than ε₂ in both, and no such range is 0.05 eV wide. Within that stretch it comes nearest at 1.08 eV, where ε is −7.9 + 27i along a, −2.4 + 27i along b and 7.1 + 36i along c."]}, "run_times": {"this_property": ["r²SCAN single point with independent-particle optics (20 atoms, 150 k-points, 169 empty bands): 62 min on 16 vCPUs (AMD EPYC)."]}}